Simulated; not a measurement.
{"formula": "Tl3Pb2NpS6", "space_group": "C2/m", "property": "refractive index and optical absorption", "method": {"name": "r²SCAN+rVV10 by independent particles, moved to HSE06's gap, without excitons, local fields, phonons or spin–orbit coupling", "program": "dft", "known_error": "We have no test on magnets, and in our tests on 54 other crystals with direct gaps over 1.2 eV, it missed the refractive index measured below the gap by 3% on average."}, "notes": ["Spin–orbit coupling, which is left out, splits a partly filled f shell, and may change the gap and this spectrum markedly.", "The onsets share the error of HSE06's gap. We have no test on such magnets, and in our tests on four magnetic dioxides of actinides HSE06 missed the measured gap by 0.3 eV on average.", "The remaining notes are on the crystal's structure and ground state.", "A partly filled 5f shell has several states in r²SCAN, and a calculation can end in one that is up to 0.1 eV per atom above the lowest, with another gap and another ranking of the magnetic orders.", "The ground state's moments on neptunium are the spins alone, without the orbital moments that spin–orbit coupling brings. The real moments on neptunium, and their order, may be quite different, or they may vanish.", "r²SCAN puts the filled 5f levels of neptunium too high and the empty ones too low, so the real gap may be much wider than r²SCAN's.", "With spin–orbit coupling a gap in r²SCAN+rVV10 is usually too narrow, so it needn't be nearer the real one than the gap without.", "r²SCAN+rVV10 can choose the wrong magnetic order, or give one to a crystal that really has none."], "caution": "The crystal's structure or ground state is in some doubt; see the notes after the results.", "structure": {"cell": {"a": 7.261, "b": 12.418, "c": 7.58, "beta": 108.16}, "sites": [["Tl", "2a", 0, 0, 0], ["Tl", "4g", 0, 0.3285, 0], ["Pb", "4h", 0, 0.1643, 0.5], ["Np", "2d", 0, 0.5, 0.5], ["S", "4i", 0.2735, 0, 0.7205], ["S", "8j", 0.2166, 0.35, 0.7043]], "relaxed_in": "r²SCAN+rVV10", "starting_structure": "a calculated one from the Alexandria database"}, "values": {"refractive_index_at_long_wavelengths": 3.09, "electronic_permittivity": 9.54, "refractive_index_at_589_nm": 3.13, "refractive_index_at_589_nm_by_polarisation": {"at 55° from b": 2.9, "at 35° from b": 3.16, "at 26° from a": 3.33}, "birefringence_at_long_wavelengths": 0.163, "birefringence_at_589_nm": 0.432, "abbe_number": null, "onset_of_direct_absorption_at_1_per_μm_eV": 1.41, "onset_above_band_gap_eV": 0.15, "onset_of_direct_absorption_at_10_per_μm_eV": 1.78, "direct_absorption_at_589_nm_per_μm": 13, "efficiency_of_an_ideal_solar_cell_0.5_μm_thick_by_direct_absorption_percent": 28.6}, "ground_state": {"method": "r²SCAN+rVV10", "program": "dft", "energy_above_hull_meV_per_atom": 22, "magnetic_order": "antiferromagnetic"}, "notes_on_the_results": {"notes": ["Every transition is moved up by 0.47 eV, which makes the least direct gap 1.39 eV, as in HSE06. The band gap in HSE06 is 1.26 eV, and without phonons nothing is absorbed between the two.", "The transition across r²SCAN+rVV10's least direct gap is forbidden or nearly so: its Kane energy 2|p|²/m is under 0.01 eV. The first transition at that point whose mean Kane energy is 1 eV or more lies 2.26 eV higher.", "Some polarisation reaches 1 per μm at 1.40 eV, and at 1.53 eV all of them do, a spread of 0.13 eV. The first polarisation lies at 23° from b and the last at 33° from a, 64° apart.", "Up to 8 eV, the mean ε₂, smoothed by 0.1 eV, has peaks of 4.8 at 1.9 eV and 17 at 4.7 eV.", "Light of 589 nm lies above the direct gap, so the index there is the real part of a complex one, which we haven't tested and which can change fast with the wavelength. The mean index doesn't rise from 656 nm to 486, where it is 3.47 and 3.39, so it has no Abbe number.", "Sunlight (AM1.5G) offers 37.0 mA/cm² above the band gap of 1.26 eV, of which a film 500 nm thick on a mirror, with no reflection at its front, absorbs 32.2 by direct transitions. With only the radiative loss of a perfect absorber with that gap, a film's efficiency would be 28.6%.", "In a magnet one shift for all transitions is crude, and those within an ion's own shell, which colour many such crystals, are missing. Its magnetic order, with its orbitals, has less symmetry than the given structure, and so adds to any difference between polarisations. Domains, or warmth, would average that part out. With Tl, Pb and Np, spin–orbit coupling could lower the edge by anything from almost nothing to about 1.2 eV, and no value from this spectrum is corrected for that. If p, d or f levels of Tl, Pb and Np form a band edge, spin–orbit coupling mixes them, which can brighten a weak or forbidden transition, though not one that parity forbids, and can shrink the spread between polarisations. r²SCAN+rVV10 misplaces the f levels of Np, so the transitions from or to them are unreliable.", "The remaining notes are on the crystal's structure and ground state.", "In its magnetic order, a distortion shifts atoms by up to 0.02 Å, which is averaged out in the structure that is given."]}, "run_times": {"this_property": ["HSE06 single point with band energies, 2 runs (24 atoms, 18 k-points, bands at 9 k-points, spin-polarised): 22 to 56 min each on 32 vCPUs (Intel Xeon).", "PBEsol+U single point, 2 runs (24 atoms, 4 k-points, spin-polarised): 24 s to 5.0 min each on 4 vCPUs (Intel Xeon).", "PBEsol+U search for the lowest filling of the orbitals (24 atoms, 4 k-points, spin-polarised, light settings): 6.4 min on 4 vCPUs (Intel Xeon).", "r²SCAN+rVV10 single point with independent-particle optics (24 atoms, 90 k-points, 140 empty bands, k·p interpolation between the k-points, spin-polarised): 70 min on 32 vCPUs (Intel Xeon).", "r²SCAN+rVV10 single point with independent-particle optics (24 atoms, 90 k-points, 1 k-point for the optics, 61 empty bands, spin-polarised): 24 min on 16 vCPUs (Intel Xeon).", "Together these used 86 vCPU-hours."]}}